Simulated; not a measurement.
{"formula": "Pu2O(AsO4)2", "space_group": "C222_1", "property": "electric field gradients and quadrupole couplings", "method": {"name": "r²SCAN+U (U = 1 eV on Pu)", "program": "dft", "known_error": "In our tests on 74 crystals, none a known magnet or with a U, 83 quadrupole couplings lay typically 10% from the measured ones, but small ones can be far off, and in four salts with nearly degenerate d orbitals Fe's Mössbauer splittings were mostly 1.6 to 3 times too large."}, "notes": ["The gradients are for atoms at rest. Vzz is the tensor's principal value of largest size. A coupling is the size of eQVzz/h, for the isotope's tabulated quadrupole moment Q (Stone, IAEA, INDC(NDS)-0833, 2021). A site's number counts its element's sites in the structure's order.", "Spin–orbit coupling is left out, which can move the gradients at and beside Pu. In our tests it moved some heavy elements' by next to nothing, and Bi's in Bi₂Se₃ by over half.", "The gradients are those of the magnetic state, whose order, uneven filling of the orbitals or slight distortion can give a site a gradient or an asymmetry that the structure's symmetry forbids. Where it makes a site's atoms differ, the largest is given. An NQR line leaves out the hyperfine field of that order, which would split it.", "The remaining notes are on the crystal's structure and ground state.", "r²SCAN+U can choose the wrong magnetic order, or give one to a crystal that really has none."], "caution": "The crystal's structure or ground state is in some doubt; see the notes after the results.", "values": {"sites": {"Pu": {"Vzz_1e21_V_per_m2": null}, "As": {"Vzz_1e21_V_per_m2": 5.61, "asymmetry": 0.3, "Vzz_axis": "at 90° to its shortest bond (to O)", "isotope": "75As", "quadrupole_coupling_size_MHz": 42.2, "highest_NQR_line_MHz": 21.4}, "O1": {"Vzz_1e21_V_per_m2": 2.2, "asymmetry": 0.67, "isotope": "17O", "quadrupole_coupling_size_MHz": 1.36, "highest_NQR_line_MHz": 0.38}, "O2": {"Vzz_1e21_V_per_m2": 11.8, "asymmetry": 0.31, "isotope": "17O", "quadrupole_coupling_size_MHz": 7.31, "highest_NQR_line_MHz": 2.15}, "O3": {"Vzz_1e21_V_per_m2": 12.1, "asymmetry": 0.25, "isotope": "17O", "quadrupole_coupling_size_MHz": 7.5, "highest_NQR_line_MHz": 2.22}, "O4": {"Vzz_1e21_V_per_m2": 13.6, "asymmetry": 0.15, "isotope": "17O", "quadrupole_coupling_size_MHz": 8.41, "highest_NQR_line_MHz": 2.51}, "O5": {"Vzz_1e21_V_per_m2": 13.3, "asymmetry": 0.2, "isotope": "17O", "quadrupole_coupling_size_MHz": 8.21, "highest_NQR_line_MHz": 2.44}}}, "structure": {"cell": {"a": 7.127, "b": 9.325, "c": 12.853}, "sites": [["Pu", "8c", 0.237, 0.2026, 0.0645], ["As", "8c", 0.2317, 0.4008, 0.8559], ["O", "4a", 0.2596, 0, 0], ["O", "8c", 0.0633, 0.2977, 0.9138], ["O", "8c", 0.086, 0.1647, 0.4272], ["O", "8c", 0.1952, 0.4247, 0.1246], ["O", "8c", 0.2445, 0.13, 0.2292]], "relaxed_in": "r²SCAN+U (U = 1 eV on Pu)", "starting_structure": "a guess, made by putting other elements into another crystal's structure, and relaxing or resizing it with learned potentials"}, "ground_state": {"method": "r²SCAN+U", "program": "dft", "energy_above_hull_meV_per_atom": 0, "magnetic_order": "ferromagnetic", "kind_of_order_is_decided_in_this_method": false}, "notes_on_the_results": {"notes": ["In 10²¹ V/m², Vzz comes out as −21.1 (asymmetry 0.47) at Pu. That isn't given as a value, since the f shell may be partly filled, and this calculation can't be relied on for which of its orbitals are filled.", "By Löwdin's projections, As's p orbital along the axis of Vzz holds 0.65 electrons, and the two across it 0.65 each on average. These counts move charge from anions to cations, so they compare only between sites with like neighbours, and to about 0.03 electron. In our tests an imbalance of under 0.2 electron followed the gradient poorly.", "The remaining notes are on the crystal's structure and ground state.", "The crystal's relaxation began in space group Cmce with 26 atoms in the primitive cell, and didn't keep that symmetry.", "The ground state's moments on plutonium are the spins alone, without the orbital moments that spin–orbit coupling brings. The real moments on plutonium, and their order, may be quite different, or they may vanish.", "The magnetic order is undecided, since the lowest states are too close to rank with confidence.", "The electrons with a U may settle in several states, and this is the lowest that a search found in this cell. An order of f orbitals can distort a crystal far more here than it really does."]}, "run_times": {"this_property": ["r²SCAN+U single point with electric field gradients (26 atoms, 96 k-points, spin-polarised): 2.3 min on 16 vCPUs (Intel Xeon).", "r²SCAN+U single point (26 atoms, 96 k-points, spin-polarised): 3.0 min on 16 vCPUs (Intel Xeon).", "Together these used 84 vCPU-minutes."]}}